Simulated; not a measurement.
{"formula": "Ca3SiO", "space_group": "Pm-3m", "property": "refractive index and optical absorption", "method": {"name": "r²SCAN by independent particles, moved to HSE06's gap, without excitons, local fields, phonons or spin–orbit coupling", "program": "dft", "known_error": "In our tests on 54 crystals with direct gaps over 1.2 eV, it missed the refractive index measured below the gap by 3% on average, while Abbe numbers were about a quarter too high, and absorption near the edge was often only half the measured."}, "caution": "Some of these results are doubtful; see the notes after them.", "structure": {"cell": {"a": 4.696}, "sites": [["Ca", "3c", 0, 0.5, 0.5], ["Si", "1a", 0, 0, 0], ["O", "1b", 0.5, 0.5, 0.5]], "relaxed_in": "r²SCAN", "starting_structure": "a calculated one from the Open Quantum Materials Database"}, "values": {"refractive_index_at_long_wavelengths": 3.81, "electronic_permittivity": 14.5, "refractive_index_at_589_nm": 3.21, "abbe_number": null, "onset_of_direct_absorption_at_1_per_μm_eV": 0.46, "onset_above_band_gap_eV": 0.0, "onset_of_direct_absorption_at_10_per_μm_eV": 1.11, "direct_absorption_at_589_nm_per_μm": 26, "efficiency_of_an_ideal_solar_cell_0.5_μm_thick_by_direct_absorption_percent": 12.6}, "ground_state": {"method": "r²SCAN", "program": "dft", "energy_above_hull_meV_per_atom": 0, "magnetic_order": "none"}, "notes_on_the_results": {"notes": ["Every transition is moved up by 0.28 eV, which makes the least direct gap 0.46 eV, as in HSE06. That is also its band gap.", "The transition across r²SCAN's least direct gap, at Γ, is allowed: its Kane energy 2|p|²/m is 4.05 eV, as a mean over polarisations. Several states lie at each end, and the Kane energy is summed over those at one end.", "Up to 7 eV, the mean ε₂, smoothed, has peaks of 8.8 at 2.6 eV, 13 at 3.8 eV and 9.3 at 4.7 eV.", "Light of 589 nm lies above the direct gap, so the index there is the real part of a complex one, which we haven't tested and which can change fast with the wavelength. The index doesn't rise from 656 nm to 486, where it is 3.27 and 3.06, so it has no Abbe number.", "Sunlight (AM1.5G) offers 66.8 mA/cm² above the band gap of 0.46 eV, of which a film 500 nm thick on a mirror, with no reflection at its front, absorbs 66.7. With only the radiative loss of a perfect absorber with that gap, a film's efficiency would be 12.6%. That is as uncertain as the absorption near the edge.", "The shift exceeds the gap that it corrects, so the strength of the absorption near the edge is uncertain.", "The onsets share the error of HSE06's gap. In our tests on 27 semiconductors to which it gave under 1 eV, HSE06 missed the measured gap by 0.2 eV on average.", "The remaining notes are on the crystal's structure and ground state.", "In r²SCAN, a gap as narrow as this crystal's is often half the real one, or less."]}, "run_times": {"this_property": ["HSE06 single point (5 atoms, 128 k-points): 7 s on 16 vCPUs (AMD EPYC).", "HSE06 single point with band energies (5 atoms, 128 k-points, bands at 2 k-points): 10 s on 16 vCPUs (AMD EPYC).", "r²SCAN single point with independent-particle optics, 2 runs (5 atoms, 500 k-points): 3 s (1 k-point for the optics, 22 empty bands) and 1.7 min (36 empty bands) on 4 vCPUs (AMD EPYC).", "Together these used 12 vCPU-minutes."]}}